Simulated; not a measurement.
{"material": "amorphous SiO₂/largely crystalline HfO₂ with an oxide layer of 75% Th and 25% Sr", "family": "dipole layers between amorphous silica and largely crystalline hafnia", "design": {"dopant": "Sr", "codopant": "Th", "share": 75}, "added_cations_1e14_per_cm2": {"Sr": 1.81, "Th": 5.44}, "method": "Learned potentials made this structure. NEP89 quenched the two films, and PET-MAD relaxed them, and then, with every mass set to 25 u, melted the middle of the stack at 5000 K, held it at 3200 K for 4.5 ps, cooled it to 1400 K in 9 ps and then to 100 K, and relaxed it. r²SCAN at 500 eV (PAW, Γ point, dipole correction) then relaxed it for up to 12 steps, towards 0.12 eV/Å. Atoms tagged 0 stayed where the potentials put them, and those tagged 2 moved as one body. The undoped stacks' and crystalline oxides' values were calculated beforehand in the DFT code, with the same PAW files. A threshold shift is the vacuum step of a blank, which is the same stack with a layer of HfO₂, less this stack's.", "check_against_measurements": "This method missed its check: for six elements, differences between mean shifts were 0.32 V off, where 0.25 was allowed and predicting no change gives 0.44. That supports a large change's direction, and not its size. The other quantities are unchecked. Measured with Sr alone, in other stacks: the most negative of five caps of unknown dose (Kirsch et al., Applied Physics Letters, 2008), whose shifts were 0.25 to 0.6 V in size (Sivasubramani et al., VLSI Symposium 2007). No measured shift was compared for Th.", "limits": "There is no silicon channel, gate metal or fixed charge, and the layer was put at the interface by hand. The potentials have no explicit long-range electrostatics. PET-MAD's energies favour large dipoles more than r²SCAN's do, so it probably exaggerates differences between layers. The slab's free faces can set its gap. The melt's height is fixed by an assumed volume for each oxide, which the added thickness mostly repeats.", "note": "This is one small glass. Its step scatters from glass to glass by 0.6 to 1.2 V, depending on the layer, so only the mean of many is a prediction. A state's shares are as the DFT code divides it among the atoms, and another division would give other shares.", "zero_of_the_shifts": "The blank only adds HfO₂ to HfO₂, which should shift nothing, yet its vacuum step lies 0.26 ± 0.05 V from that of the stack with no layer, for an unknown cause. So the zero of these shifts is unsure by about that much, and those from the blank were mostly more negative than the measured ones.", "threshold_shift_of_all_cells_V": {"mean": -0.555, "standard_error": 0.072, "cells": 128, "mean_from_the_stack_with_no_layer": -0.291}, "r2SCAN": {"vacuum_step_hafnia_less_silica_eV": 0.248, "slab_gap_eV": 3.264, "highest_filled_state_shares": {"O": 0.96, "Si": 0.0, "Hf": 0.04, "Sr": 0.0, "Th": 0.0}, "lowest_empty_state_shares": {"O": 0.52, "Si": 0.38, "Hf": 0.0, "Sr": 0.01, "Th": 0.09}, "threshold_shift_V": -1.836, "largest_force_left_eV_per_angstrom": 0.115, "dopants": {"Sr": {"effective_coordination_number": 5.4, "oxygen_bond_angstrom": 2.573, "share_of_its_oxygens_on_Si": 0.82, "share_of_its_oxygens_on_Hf": 0.0}, "Th": {"effective_coordination_number": 5.26, "oxygen_bond_angstrom": 2.313, "share_of_its_oxygens_on_Si": 0.52, "share_of_its_oxygens_on_Hf": 0.41}}, "Si_O_Si_bridges": 38, "oxygens_on_one_Si": 19, "O_O_bonds": 0}, "structure_from_the_learned_potentials": {"cell_angstrom": [10.5, 10.5, 30.0], "elements": "O Si O O Si O O O O O O O Si Si O O Si Si O O Si O O O O O O Si Si O Si Si O Si Si Si O Si O O O Si Si O O O O O Si Si O O Si Si O O O O O O Si O O O O Si O O O O Si O O O O Hf O O Hf O O O O O O O Hf O O O O O O Hf O O O O Hf O O O Hf Hf O O Hf Hf O O O O O O O O Hf O Hf O Hf Hf O Hf O Hf O Hf O Hf Hf O Hf O O Hf O Hf Hf O O Hf O Hf O O O O O O O O O O O Sr O O Th O Th Th Sr Th Th Th", "tags": "1110101000100111000001001001111110110001010111110001001000010100101100101222221122111122212121221122121111222111111212221222212121112121222112111111111111111111111111", "positions_angstrom": [[4.576, 8.508, 13.074], [4.7, 9.84, 12.167], [10.449, 1.004, 10.52], [10.174, 3.996, 5.497], [7.693, 1.801, 15.212], [6.128, 1.006, 5.975], [5.427, 1.739, 10.24], [4.032, 7.667, 8.598], [0.287, 7.834, 7.813], [8.171, 8.088, 8.163], [3.577, 3.722, 12.799], [9.475, 1.37, 5.888], [5.433, 10.312, 6.869], [3.602, 3.8, 9.703], [9.894, 8.871, 10.169], [8.838, 10.29, 12.161], [9.619, 8.668, 8.563], [2.504, 10.096, 7.131], [2.319, 4.42, 5.876], [2.261, 8.677, 6.329], [0.765, 8.012, 6.269], [7.285, 1.519, 13.62], [1.303, 0.606, 6.758], [10.314, 9.224, 5.658], [6.814, 6.805, 12.943], [5.412, 8.695, 6.552], [7.575, 3.194, 5.799], [4.595, 5.578, 17.502], [7.513, 10.434, 13.025], [4.753, 4.458, 10.489], [7.524, 5.921, 11.815], [9.423, 2.249, 10.5], [10.104, 3.668, 9.93], [4.936, 7.294, 7.294], [9.862, 4.336, 12.426], [2.119, 3.328, 12.206], [6.409, 2.52, 8.101], [6.594, 1.3, 9.163], [6.242, 6.45, 7.741], [1.002, 4.548, 12.177], [8.523, 5.543, 8.721], [10.21, 10.074, 11.3], [10.264, 0.127, 6.542], [8.023, 1.596, 9.904], [3.245, 4.839, 18.089], [0.855, 9.698, 12.343], [6.846, 4.439, 11.935], [7.044, 6.717, 10.345], [9.132, 2.937, 6.206], [0.816, 5.0, 6.129], [6.099, 10.469, 8.352], [2.454, 7.64, 10.661], [6.217, 2.586, 6.476], [9.75, 4.507, 8.595], [4.243, 6.757, 16.441], [9.269, 3.171, 7.81], [0.504, 5.069, 7.727], [4.152, 6.164, 6.418], [0.719, 6.55, 5.565], [4.324, 9.393, 10.624], [3.755, 4.588, 6.648], [2.446, 3.092, 10.518], [2.544, 9.824, 8.723], [3.454, 4.271, 8.212], [9.148, 5.685, 11.745], [7.463, 6.754, 8.734], [7.936, 3.308, 15.728], [9.211, 2.887, 11.982], [3.888, 0.28, 6.728], [4.923, 3.544, 6.15], [3.194, 8.654, 9.678], [9.679, 10.195, 8.005], [1.29, 5.092, 19.896], [2.829, 2.393, 22.483], [0.103, 2.385, 22.677], [4.233, 7.634, 22.973], [2.861, 0.636, 24.434], [8.113, 0.637, 24.434], [8.658, 2.328, 20.023], [6.613, 8.423, 20.385], [0.097, 5.881, 22.682], [8.107, 4.136, 24.448], [9.389, 4.04, 20.842], [5.163, 6.152, 18.963], [1.955, 8.882, 14.879], [10.284, 6.469, 17.897], [9.48, 4.132, 22.973], [2.857, 4.133, 24.443], [0.422, 0.63, 24.492], [7.974, 6.797, 16.057], [2.82, 5.879, 22.486], [4.803, 9.863, 18.654], [8.07, 5.879, 22.487], [8.619, 7.805, 17.618], [8.08, 2.395, 22.487], [0.104, 9.38, 22.674], [7.919, 1.327, 18.216], [4.241, 7.482, 20.917], [1.571, 2.384, 24.065], [8.11, 7.632, 24.438], [1.644, 9.906, 19.721], [5.668, 7.639, 24.503], [6.928, 3.198, 17.652], [4.87, 0.5, 16.901], [10.439, 1.793, 18.719], [4.279, 4.173, 20.804], [4.233, 4.136, 22.972], [6.822, 2.387, 24.07], [5.349, 9.384, 22.681], [4.646, 9.562, 15.632], [4.146, 0.644, 20.834], [9.992, 7.505, 20.786], [2.644, 7.573, 18.98], [6.857, 3.503, 19.75], [7.98, 6.516, 19.233], [0.418, 7.633, 24.498], [9.894, 5.646, 19.763], [5.673, 0.636, 24.495], [9.485, 7.63, 22.97], [5.666, 4.136, 24.502], [3.488, 9.28, 20.132], [4.239, 0.638, 22.969], [2.858, 7.632, 24.44], [6.817, 5.885, 24.073], [5.354, 2.388, 22.68], [5.253, 2.365, 20.364], [5.346, 5.887, 22.687], [10.402, 9.446, 20.443], [2.827, 9.383, 22.485], [3.102, 5.81, 20.031], [9.718, 0.407, 17.323], [7.025, 9.086, 17.323], [1.57, 9.38, 24.065], [10.198, 8.927, 16.93], [8.079, 9.383, 22.486], [6.409, 6.537, 20.45], [0.416, 4.131, 24.499], [9.49, 0.632, 22.968], [6.82, 9.384, 24.067], [6.856, 1.054, 20.492], [9.567, 0.683, 20.922], [1.566, 5.88, 24.069], [8.804, 4.014, 18.201], [6.889, 9.987, 19.254], [8.925, 0.861, 15.556], [7.363, 9.44, 14.243], [8.954, 9.498, 19.027], [1.486, 2.084, 12.959], [1.014, 3.74, 16.446], [0.868, 6.399, 15.287], [5.047, 2.141, 18.385], [6.327, 1.573, 16.079], [5.732, 4.606, 16.933], [3.345, 1.515, 16.233], [3.986, 0.669, 12.783], [4.711, 6.742, 11.399], [0.972, 0.853, 16.488], [6.267, 10.358, 11.988], [1.752, 7.625, 16.757], [9.591, 4.471, 13.961], [6.048, 7.908, 15.085], [5.519, 2.722, 12.19], [1.226, 7.407, 12.952], [1.911, 2.543, 17.799], [2.104, 0.455, 14.382], [9.676, 4.937, 16.07]]}, "structure_after_r2SCAN": {"cell_angstrom": [10.5, 10.5, 30.0], "elements": "O Si O O Si O O O O O O O Si Si O O Si Si O O Si O O O O O O Si Si O Si Si O Si Si Si O Si O O O Si Si O O O O O Si Si O O Si Si O O O O O O Si O O O O Si O O O O Si O O O O Hf O O Hf O O O O O O O Hf O O O O O O Hf O O O O Hf O O O Hf Hf O O Hf Hf O O O O O O O O Hf O Hf O Hf Hf O Hf O Hf O Hf O Hf Hf O Hf O O Hf O Hf Hf O O Hf O Hf O O O O O O O O O O O Sr O O Th O Th Th Sr Th Th Th", "tags": "1110101000100111000001001001111110110001010111110001001000010100101100101222221122111122212121221122121111222111111212221222212121112121222112111111111111111111111111", "positions_angstrom": [[4.724, 8.542, 12.986], [4.878, 9.83, 12.035], [10.511, 1.031, 10.409], [10.174, 3.996, 5.497], [7.773, 1.865, 14.884], [6.128, 1.006, 5.975], [5.437, 1.746, 10.235], [4.032, 7.667, 8.598], [0.287, 7.834, 7.813], [8.171, 8.088, 8.163], [3.634, 4.065, 12.7], [9.475, 1.37, 5.888], [5.433, 10.312, 6.869], [3.709, 3.769, 9.672], [9.96, 8.864, 10.149], [9.022, 10.277, 12.128], [9.619, 8.668, 8.563], [2.504, 10.096, 7.131], [2.319, 4.42, 5.876], [2.261, 8.677, 6.329], [0.765, 8.012, 6.269], [7.338, 1.509, 13.316], [1.303, 0.606, 6.758], [10.314, 9.224, 5.658], [6.922, 6.837, 12.923], [5.412, 8.695, 6.552], [7.575, 3.194, 5.799], [4.663, 5.637, 17.229], [7.611, 10.399, 12.841], [4.899, 4.454, 10.366], [7.56, 5.96, 11.752], [9.453, 2.243, 10.475], [10.125, 3.675, 9.917], [4.936, 7.294, 7.294], [9.89, 4.39, 12.264], [2.212, 3.459, 12.187], [6.409, 2.52, 8.101], [6.594, 1.3, 9.163], [6.242, 6.45, 7.741], [1.031, 4.595, 12.04], [8.523, 5.543, 8.721], [10.351, 10.108, 11.212], [10.264, 0.127, 6.542], [8.04, 1.604, 9.89], [3.298, 4.973, 17.843], [1.058, 9.768, 12.181], [6.896, 4.481, 11.919], [7.012, 6.744, 10.322], [9.132, 2.937, 6.206], [0.816, 5.0, 6.129], [6.099, 10.469, 8.352], [2.479, 7.61, 10.656], [6.217, 2.586, 6.476], [9.75, 4.507, 8.595], [4.295, 6.81, 16.161], [9.269, 3.171, 7.81], [0.504, 5.069, 7.727], [4.152, 6.164, 6.418], [0.719, 6.55, 5.565], [4.321, 9.431, 10.558], [3.755, 4.588, 6.648], [2.578, 3.083, 10.532], [2.544, 9.824, 8.723], [3.454, 4.271, 8.212], [9.172, 5.707, 11.516], [7.463, 6.754, 8.734], [7.883, 3.4, 15.322], [9.298, 2.878, 11.966], [3.888, 0.28, 6.728], [4.923, 3.544, 6.15], [3.202, 8.64, 9.676], [9.679, 10.195, 8.005], [1.46, 5.193, 19.732], [2.93, 2.598, 22.165], [0.204, 2.59, 22.36], [4.334, 7.84, 22.655], [2.962, 0.841, 24.116], [8.214, 0.842, 24.117], [8.747, 2.522, 19.616], [6.817, 8.442, 20.104], [0.198, 6.086, 22.364], [8.208, 4.341, 24.131], [9.49, 4.22, 20.497], [5.285, 6.27, 18.633], [1.962, 8.787, 14.63], [10.399, 6.516, 17.744], [9.581, 4.337, 22.656], [2.958, 4.338, 24.126], [0.523, 0.835, 24.175], [8.048, 6.795, 15.918], [2.922, 6.084, 22.168], [4.949, 9.947, 18.448], [8.171, 6.084, 22.17], [8.688, 7.831, 17.446], [8.181, 2.6, 22.17], [0.205, 9.585, 22.356], [7.922, 1.31, 17.898], [4.373, 7.659, 20.608], [1.672, 2.589, 23.748], [8.211, 7.838, 24.121], [1.794, 10.174, 19.359], [5.77, 7.844, 24.185], [6.916, 3.194, 17.288], [4.988, 0.532, 16.676], [10.481, 1.804, 18.381], [4.462, 4.386, 20.516], [4.334, 4.341, 22.655], [6.923, 2.592, 23.752], [5.451, 9.589, 22.364], [4.55, 9.597, 15.479], [4.231, 0.827, 20.536], [10.172, 7.79, 20.532], [2.672, 7.739, 18.782], [6.915, 3.624, 19.373], [8.155, 6.49, 19.042], [0.52, 7.838, 24.18], [10.147, 5.931, 19.702], [5.774, 0.841, 24.178], [9.586, 7.836, 22.652], [5.767, 4.341, 24.184], [3.586, 9.446, 19.868], [4.34, 0.843, 22.652], [2.959, 7.837, 24.123], [6.918, 6.09, 23.756], [5.455, 2.593, 22.363], [5.356, 2.516, 20.073], [5.447, 6.092, 22.369], [10.559, 9.729, 20.125], [2.928, 9.588, 22.167], [3.237, 5.979, 19.77], [9.778, 0.419, 16.995], [7.103, 9.11, 17.102], [1.671, 9.585, 23.748], [10.204, 8.927, 16.624], [8.18, 9.588, 22.168], [6.534, 6.57, 20.177], [0.517, 4.336, 24.182], [9.591, 0.837, 22.65], [6.921, 9.589, 23.75], [6.942, 1.206, 20.211], [9.668, 0.906, 20.606], [1.667, 6.085, 23.752], [8.799, 3.826, 17.789], [7.03, 10.09, 19.049], [9.066, 1.018, 15.234], [7.413, 9.515, 14.129], [9.09, 9.607, 18.752], [1.725, 2.185, 12.975], [1.033, 3.656, 16.235], [0.934, 6.332, 15.149], [5.075, 2.218, 18.099], [6.411, 1.556, 15.741], [5.737, 4.638, 16.594], [3.47, 1.564, 15.984], [4.273, 0.704, 12.695], [4.619, 6.607, 11.534], [1.123, 0.735, 16.273], [6.464, 10.167, 11.723], [1.809, 7.647, 16.545], [9.598, 4.718, 13.763], [6.121, 7.952, 14.984], [5.522, 2.8, 12.166], [1.013, 7.384, 12.851], [2.005, 2.496, 17.567], [2.312, 0.363, 14.238], [9.733, 4.926, 15.916]]}, "run_times": ["melt and quench of 2 cells with the learned potential PET-MAD, 64 runs (166 atoms): 2,112 to 5,669 s each on 4 vCPUs (AMD EPYC, Intel Xeon).", "r²SCAN relaxation, 128 runs (166 atoms): 172 to 1,540 s each on 16 vCPUs (AMD EPYC, Intel Xeon).", "HSE06 single point, 4 runs (166 atoms): 456 to 964 s each on 16 vCPUs (AMD EPYC, Intel Xeon)."]}